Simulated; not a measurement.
{"formula": "Ba4HfS6", "space_group": "R-3c", "property": "lattice thermal conductivity", "of": {"temperature_K": 600}, "method": {"name": "the phonons' Boltzmann equation with three-phonon, four-phonon and isotope scattering, and wave-like tunnelling between branches, on forces from r²SCAN+rVV10", "program": "The DFT code, phono3py 4.13 and FourPhonon 1.3, with our own scripts for the force constants", "known_error": "In our test of r²SCAN near 300 K on 7 crystals with such strongly damped phonons, it was typically a factor of 1.4 from the measured value, and mostly too low."}, "notes": ["The crystal is taken as perfectly ordered, and any mixing of its elements on one kind of site, as in a solid solution, would usually lower the conductivity, and greatly if their masses differ widely.", "The conductivity is a mean over directions, for the perfect lattice as it is at 0 K, whether or not that survives to this temperature.", "The force constants were fitted to the forces in 64 randomly displaced supercells, with Born charges found by perturbation theory with r²SCAN.", "The strongest bonds set the cubic forces' share, which says little of a loosely held atom.", "The carriers' medians are weighted by the heat that each mode carries, and that of the free path needn't be the product of the other two. These medians follow whichever modes still carry the heat, so more scattering can raise them.", "Branches are counted from the lowest at each wavevector.", "The phonons' mesh has 375 wavevectors, and a listed mode's share of the heat is that of all its equivalent wavevectors together. The modes nearest Γ also stand for the longer waves that the mesh misses, so their shares, and those of the lowest frequencies, depend on the mesh.", "Tunnelling between branches is in the conductivity, and is left out of the shares of the heat and of the medians.", "An element's sites are numbered in the order in which the structure lists them.", "Wavevectors q are in the reciprocal axes of the conventional cell.", "The values leave out spin–orbit coupling.", "The remaining notes are on the crystal's structure and ground state.", "The gap in r²SCAN+rVV10 is typically 20 to 30% too narrow, by our tests."], "caution": "Some of these results are doubtful; see the notes after them.", "structure": {"cell": {"a": 11.99, "c": 14.952}, "sites": [["Ba", "6a", 0, 0, 0.25], ["Ba", "18e", 0.3721, 0, 0.25], ["Hf", "6b", 0, 0, 0], ["S", "36f", 0.0264, 0.1868, 0.4003]], "relaxed_in": "r²SCAN+rVV10", "starting_structure": "a guess, made by putting other elements into another crystal's structure, and relaxing or resizing it with learned potentials"}, "values": {"conductivity_W_per_m_K": 0.95, "conductivity_by_axis_W_per_m_K": {"a": 0.86, "b": 0.86, "c": 1.1}, "isotopically_pure_conductivity_W_per_m_K": 0.95, "conductivity_in_100_nm_grains_W_per_m_K": 0.79, "conductivity_by_axis_within_one_100_nm_grain_W_per_m_K": {"a": 0.71, "b": 0.71, "c": 0.94}, "frequency_below_which_heat_is_carried_in_100_nm_grains_cm-1": {"50%": 41, "90%": 104}, "percent_of_heat_by_the_lowest_three_branches_in_100_nm_grains": 60, "lattice_thermal_diffusivity_mm2_per_s": 0.66, "isochoric_heat_capacity_MJ_per_m3_K": 1.45, "heat_carriers": {"median_free_path_nm": 17, "median_speed_km_per_s": 2.2, "median_lifetime_ps": 6.1, "percent_of_heat_capacity_that_carries_half_the_heat": 0.52}, "frequency_below_which_heat_is_carried_cm-1": {"50%": 33, "90%": 96}, "percent_of_heat_by_frequency_cm-1": {"0 to 20": 19, "20 to 40": 37, "40 to 60": 23, "60 to 80": 7, "80 to 100": 5, "100 to 120": 3, "120 to 140": 1, "140 to 160": 1, "over 160": 4}, "percent_of_heat_by_branch": {"1": 19, "2": 24, "3": 24, "4": 8, "5": 6, "6": 2, "7 to 66": 18}, "modes_that_carry_the_most_heat": [{"branch": 3, "at": "q = (1/5, 0, 0)", "equivalent_wavevectors": 6, "frequency_cm-1": 26, "speed_km_per_s": 3.9, "lifetime_ps": 16, "percent_of_heat": 7.0}, {"branch": 3, "at": "q = (0, 0, 1/5)", "equivalent_wavevectors": 2, "frequency_cm-1": 21, "speed_km_per_s": 4.7, "lifetime_ps": 35, "percent_of_heat": 5.1}, {"branch": 3, "at": "q = (1/5, 0, 1/5)", "equivalent_wavevectors": 6, "frequency_cm-1": 33, "speed_km_per_s": 4.1, "lifetime_ps": 10, "percent_of_heat": 4.0}, {"branch": 1, "at": "q = (1/5, 0, 0)", "equivalent_wavevectors": 6, "frequency_cm-1": 14, "speed_km_per_s": 2.2, "lifetime_ps": 25, "percent_of_heat": 3.5}, {"branch": 3, "at": "q = (0, 1/5, 1/5)", "equivalent_wavevectors": 6, "frequency_cm-1": 33, "speed_km_per_s": 4.1, "lifetime_ps": 8.3, "percent_of_heat": 3.3}, {"branch": 2, "at": "q = (0, 1/5, 1/5)", "equivalent_wavevectors": 6, "frequency_cm-1": 20, "speed_km_per_s": 2.4, "lifetime_ps": 24, "percent_of_heat": 3.2}, {"branch": 2, "at": "q = (1/5, 0, 0)", "equivalent_wavevectors": 6, "frequency_cm-1": 16, "speed_km_per_s": 2.5, "lifetime_ps": 18, "percent_of_heat": 3.2}, {"branch": 2, "at": "q = (1/5, 0, 1/5)", "equivalent_wavevectors": 6, "frequency_cm-1": 20, "speed_km_per_s": 2.4, "lifetime_ps": 22, "percent_of_heat": 3.0}], "heat_capacity_weighted_anharmonic_linewidth_percent_of_frequency": 5.4, "cubic_forces_at_classical_thermal_displacements_percent_of_harmonic": 25, "four_phonon_percent_of_heat_carrying_phonons_scattering": 8, "tunnelling_percent_of_conductivity": 23}, "ground_state": {"method": "r²SCAN+rVV10", "program": "dft", "energy_above_hull_meV_per_atom": 0, "magnetic_order": "none"}, "notes_on_the_results": {"notes": ["The conductivity would be 7% higher without four-phonon scattering, and unchanged in the relaxation-time approximation.", "Our own correction for the longest sound waves, which phono3py's mesh samples poorly, gives 12% of the conductivity.", "The grains' walls are taken to scatter every phonon. The conductivity in grains includes 0.22 W/(m K) of tunnelling, which was calculated again with the walls' scattering added to the modes' widths. The values by axis within one grain include tunnelling.", "Tunnelling isn't calculated again for the mean values without four-phonon scattering and with one isotope of each element, but is held at 0.22 W/(m K).", "By the fitted force constants, the lowest optical mode at Γ is 44 cm⁻¹, with 85% of its kinetic energy on Ba (58% on Ba1 and 27% on Ba2) and 15% on S; and the lowest mode of the waves that double the cell, at q = (1/2, 0, 1/2), is 40 cm⁻¹, moving the atoms mostly perpendicular to c, with 73% of its kinetic energy on Ba (43% on Ba2 and 30% on Ba1), 15% on S and 12% on Hf. A mode can be low because its atoms are heavy, so these shares needn't show which atom is held most loosely.", "At 600 K its phonons are strongly damped. Heat then also shifts their frequencies, which is left out, and can change the value by a third or more.", "A separate calculation of its harmonic spectrum, by frozen waves, found no imaginary mode at its own wavevectors."]}, "run_times": {"this_property": ["Drawing of randomly displaced supercells: 2 s on 4 vCPUs (AMD EPYC).", "r²SCAN+rVV10 single point, 68 runs: from 8 s (66 atoms, 4 k-points) to 62 s (110 atoms, 2×2×2 k-mesh) on 16 vCPUs (AMD EPYC), summing to 27 min.", "r²SCAN DFPT permittivity and Born charges with their ground state (22 atoms, 32 k-points, further k-points of its own for the field's response): 25 s on 16 vCPUs (AMD EPYC).", "phono3py and FourPhonon, phonon Boltzmann transport with three-phonon scattering and randomly sampled four-phonon processes, after a fit of force constants to given forces (22 atoms, 375 three-phonon q-points): 4.9 min on 16 vCPUs (AMD EPYC).", "Together these used 8.6 vCPU-hours."]}}